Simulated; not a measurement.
{"title": "Diffusion of In through HfC, by Hf vacancies", "series": ["Guests in HfC, on the Hf site", "In in conducting carbides, on a metal's site"], "method": "Plane-wave PAW DFT in our DFT code, in a neutral periodic cell of the ideal crystal, of fixed size, at 0 K, with no zero-point energy or spin–orbit coupling. The learned potentials PET-MAD-S 1.6 and PET-OMat-S 1.0 proposed starting structures, and give none of the values. r²SCAN relaxed them with quicker settings: a 2×2×2 k-mesh, a smearing of 0.2 eV, coarser grids, larger cores for a host's late metals, and plane waves that fade out around 390 eV. r²SCAN's energies are single points at those structures, on a 5×5×5 mesh (interpolated from a coarser one) with that cutoff at 390 eV and a search for lower electronic and magnetic states, and are extrapolated from a smearing of 0.1 eV to none. PBEsol, RPBE and optB86b-vdW gave single points on the coarse mesh, with spin only where r²SCAN has moments and with those structures stretched to each one's own lattice, and take r²SCAN's correction for the mesh.", "search": "As the barrier was high, each potential led a search of its own. In the one that is kept, the potential found 105 forms and tried 328 paths between them. Over both, r²SCAN made 100 relaxations, screened the saddles that could matter by single points, and made 69 climbing-image elastic bands, from bent starts. No saddle's vibrations were calculated. The search allows one vacancy, within 6.0 Å of the guest, and at most one host atom on a wrong site, so it leaves out clusters of vacancies. This is diffusion through the perfect lattice, while in a real film grain boundaries are often much faster.", "definitions": "The migration barrier is the highest saddle of the lowest path found on which the guest can travel without end, over the defect's lowest form. The pair has to travel as a whole, so the vacancy must also get round the guest, or leave it and come back. A binding energy is positive where the two attract. The activation energies are the highest saddle over the lone guest on its site, with and without the cost of making the vacancy, and hold at low temperature while few guests are paired. But where a vacancy costs less than the binding energy, most guests on these sites are paired in equilibrium, so the one with equilibrium vacancies counts from the pair, and equals the migration barrier. Clusters aren't allowed for. A guest that prefers another sort of site has to pay that difference too. A removed host atom goes to a reservoir at either of two limits. Each is where the host meets that pure element (hexagonal close-packed Hf; diamond) or, if that comes first, where the other element's vacancies cost nothing. Each method has its own limits, which are named as in r²SCAN. These are outer bounds, which ignore antisites, the host's other compounds and any that the guest would form. A relaxation volume is by how much the defect would swell a free crystal, and directions are on the conventional cell's three axes.", "known_errors": "Against measurements, the main method's activation energies with equilibrium vacancies, taken at a pure element's chemical potential or midway between the two and not at these records' narrower limits, were 51% off on average (2.25 eV, and at worst 101% too high, for Mo in MoSi₂) for 10 cases in TiC, ZrC, NbC, NiAl, MoSi₂, TiSi₂, CoSi₂ and TiN, and 9 were too high. That misses our mark for the values. The other functionals erred alike. The cell's size and the search's limits explain a part. The rest, which wasn't tested, is probably that real samples are off stoichiometry, and diffuse by clusters of defects or along boundaries. So diffusion in a real film may be many decades faster. The barrier wasn't checked apart from the other terms. In tests, a final mesh 1.6 times as dense moved 9 barriers by 0.01 eV on average (0.4% of their size, and 0.03 eV at most), and 21 vacancies' formation energies by 0.03 eV on average (1.4% of their size, and 0.13 eV at most). Cells of twice the size moved 14 barriers by 0.09 eV on average (3.0% of their size, and 0.39 eV at most), and 12 vacancies' formation energies by 0.07 eV on average (2.3% of their size, and 0.29 eV at most). VASP in our DFT code's place moved 7 barriers by 0.01 eV on average (0.3% of their size, and 0.02 eV at most), and 4 vacancies' formation energies by 0.01 eV on average (0.3% of their size, and 0.02 eV at most). The search can miss a lower path or form. Of 53 routes that a test searched again, twice as hard and with other potentials, 4 ended with a saddle or a resting form over 0.1 eV lower, and 2 with one that much higher, by up to 23% of the barrier. Binding energies are less sure in proportion. The denser mesh moved 7 of them by 0.03 eV on average (9% of their size, and 0.06 eV at most), and the larger cells moved 10 by 0.04 eV (10%, and 0.14 eV at most).", "host": {"name": "HfC", "structure": "rock salt", "space_group": "Fm-3m (225)", "r²SCAN lattice constants, Å": [4.641, 4.641, 4.641], "r²SCAN bulk modulus, GPa": 245, "supercell": "128 sites, at least 13.13 Å from their images", "formation energy, eV per atom": {"r²SCAN": -1.14, "PBEsol": -1.0, "RPBE": -0.97, "optB86b-vdW": -1.05}, "r²SCAN mean Bader charges, e": {"Hf": 2.07, "C": -2.07}, "r²SCAN chemical potentials, in eV from the pure elements'": {"Hf-rich (where C vacancies cost nothing)": {"Hf": -0.84, "C": -1.44}, "C-rich": {"Hf": -2.28, "C": 0.0}}}, "values": {"vacancy's formation energy, eV": {"against pure Hf": {"r²SCAN": 9.13, "PBEsol": 9.01, "RPBE": 8.19, "optB86b-vdW": 9.04}, "Hf-rich (where C vacancies cost nothing)": {"r²SCAN": 8.29, "RPBE": 7.36, "optB86b-vdW": 8.36}, "C-rich": {"r²SCAN": 6.85, "RPBE": 6.24, "optB86b-vdW": 6.94}}, "activation energy with equilibrium vacancies, eV": {"Hf-rich (where C vacancies cost nothing)": {"r²SCAN": 11.89, "PBEsol": 11.23, "RPBE": 10.54, "optB86b-vdW": 11.64}, "C-rich": {"r²SCAN": 10.45, "PBEsol": 10.01, "RPBE": 9.42, "optB86b-vdW": 10.22}}, "the lone vacancy": "It rebuilds itself, which gains 0.72 eV in r²SCAN with the quicker settings. Empty or shared sites: Hf, C. An atom of C lies off the sites, 1.35 Å from an atom of C.", "activation energy at a fixed concentration of vacancies, eV": {"r²SCAN": 3.6, "RPBE": 3.18, "optB86b-vdW": 3.28}, "the path's highest hop that moves the guest": {"in which": "the guest moves 3.49 Å and an atom of C moves 2.37 Å", "its top over the lowest pair, eV": {"r²SCAN": 3.09, "PBEsol": 3.1, "RPBE": 2.91, "optB86b-vdW": 2.92}}, "directions": "That barrier is for travel in all three dimensions."}, "the lowest form, in r²SCAN": {"form": "The guest is on a site of Hf, 0.09 Å from its centre. Empty or shared sites: C (2.2 Å from the guest), Hf (3.2 Å from the guest). An atom of C (3.6 Å from the guest) lies off the sites, 1.33 Å from an atom of C.", "guest's nearest atoms' distances, Å": {"C": [2.37, 2.37, 2.37, 2.43, 2.56]}, "guest's Bader charge, e": 1.0, "guest's Bader volume, Å³": 16.9, "guest's moment, μB": 0.0, "relaxation volume, Å³": 3.9, "atoms around the guest (x y z from it, Å)": "C 0.00 -2.37 -0.06; C -2.37 0.07 -0.04; C 2.37 0.07 -0.04; C 0.00 0.06 -2.42; C 0.00 2.54 0.27; Hf 0.00 -2.38 2.21; Hf 2.31 -2.29 -0.07; Hf -2.31 -2.29 -0.07; Hf -2.43 0.08 2.22; Hf 2.44 0.08 2.23; Hf 0.00 -2.29 -2.39; Hf 2.30 0.05 -2.38; Hf -2.30 0.05 -2.38; Hf -2.40 2.37 -0.04; Hf 2.40 2.37 -0.03; Hf 0.00 2.36 -2.45"}, "the highest saddle, in r²SCAN": {"on a hop in which": "an atom of Hf moves 1.77 Å", "guest's nearest atoms' distances, Å": {"C": [2.38, 2.38, 2.41, 2.43, 2.52]}, "guest's Bader charge, e": 0.95, "guest's Bader volume, Å³": 15.9, "guest's moment, μB": 0.0, "relaxation volume, Å³": 5.5, "atoms around the guest (x y z from it, Å)": "C 0.01 2.37 -0.23; C -2.38 -0.01 -0.11; C 2.41 -0.04 -0.08; C 0.01 -2.43 -0.12; C 0.02 -0.05 -2.52; Hf 2.24 2.26 -0.09; Hf -2.24 2.30 -0.16; Hf -2.41 -0.03 2.20; Hf 2.51 -0.09 2.13; Hf 0.01 -2.44 2.21; Hf -2.31 -2.35 -0.12; Hf -2.27 -0.04 -2.42; Hf 2.33 -2.36 -0.13; Hf 0.02 2.26 -2.46; Hf 0.01 -2.32 -2.41; Hf 0.22 1.46 3.03; Hf 2.31 -0.04 -2.45"}, "path": {"about": "Energies here are r²SCAN's with the quicker settings, over form A, which is the lowest with the final ones. These hops can be repeated without end, and each round advances the guest by 2.32 Å along [0 1 0] on average.", "forms": {"A": {"energy, eV": 0.0, "form": "The guest is on a site of Hf, 0.09 Å from its centre. Empty or shared sites: C (2.2 Å from the guest), Hf (3.2 Å from the guest). An atom of C (3.6 Å from the guest) lies off the sites, 1.33 Å from an atom of C."}, "B": {"energy, eV": 0.08, "form": "The guest is on a site of Hf, 0.08 Å from its centre. Empty or shared sites: C (2.3 Å from the guest), Hf (3.3 Å from the guest). An atom of C (3.0 Å from the guest) lies off the sites, 1.33 Å from an atom of C."}, "C": {"energy, eV": 0.32, "form": "The guest is on a site of Hf, 0.09 Å from its centre. Empty or shared sites: C (2.2 Å from the guest), Hf (3.2 Å from the guest). An atom of C (3.4 Å from the guest) lies off the sites, 1.48 Å from an atom of C."}, "D": {"energy, eV": 0.6, "form": "The guest is on a site of Hf, 0.08 Å from its centre. Empty or shared sites: C (2.3 Å from the guest), Hf (3.2 Å from the guest). An atom of C (4.0 Å from the guest) lies off the sites, 1.35 Å from an atom of C."}, "E": {"energy, eV": 4.19, "form": "The guest is on a site of Hf, 0.15 Å from its centre. Empty or shared sites: C (2.2 Å from the guest), Hf (3.1 Å from the guest), C (5.0 Å from the guest). An atom of C (3.9 Å from the guest) lies off the sites, 1.34 Å from an atom of C. An atom of C (5.8 Å from the guest) lies off the sites, 1.46 Å from an atom of C."}, "F": {"energy, eV": 4.0, "form": "The guest is on a site of Hf, 0.13 Å from its centre. Empty or shared sites: C (2.2 Å from the guest), Hf (3.2 Å from the guest), C (5.1 Å from the guest). An atom of C (4.0 Å from the guest) lies off the sites, 1.34 Å from an atom of C. An atom of C (5.7 Å from the guest) lies off the sites, 1.56 Å from an atom of C."}, "G": {"energy, eV": 5.23, "form": "The guest is on a site of Hf, 0.14 Å from its centre. Empty or shared sites: C (2.2 Å from the guest), Hf (3.2 Å from the guest), Hf (4.5 Å from the guest), C (5.1 Å from the guest). An atom of Hf (3.6 Å from the guest) lies off the sites, 2.22 Å from an atom of C. An atom of C (4.2 Å from the guest) lies off the sites, 1.45 Å from an atom of C. An atom of C (5.5 Å from the guest) lies off the sites, 1.45 Å from an atom of C."}, "H": {"energy, eV": 3.9, "form": "The guest is on a site of Hf, 0.11 Å from its centre. Empty or shared sites: C (2.3 Å from the guest), Hf (4.6 Å from the guest), C (5.2 Å from the guest). An atom of C (4.7 Å from the guest) lies off the sites, 1.57 Å from an atom of C. An atom of C (5.6 Å from the guest) lies off the sites, 1.34 Å from an atom of C."}, "I": {"energy, eV": 4.09, "form": "The guest is on a site of Hf, 0.11 Å from its centre. Empty or shared sites: C (2.3 Å from the guest), Hf (4.6 Å from the guest), C (5.2 Å from the guest). An atom of C (4.9 Å from the guest) lies off the sites, 1.47 Å from an atom of C. An atom of C (5.5 Å from the guest) lies off the sites, 1.34 Å from an atom of C."}, "J": {"energy, eV": 0.68, "form": "The guest is on a site of Hf, 0.07 Å from its centre. Empty or shared sites: C (2.3 Å from the guest), Hf (4.6 Å from the guest). An atom of C (5.5 Å from the guest) lies off the sites, 1.35 Å from an atom of C."}, "K": {"energy, eV": 1.68, "form": "The guest is on a site of Hf, 0.25 Å from its centre. Empty or shared sites: C (2.5 Å from the guest), Hf (3.5 Å from the guest). An atom of C (2.3 Å from the guest) lies off the sites, 1.31 Å from an atom of C."}}, "hops": [{"from": "A", "to": "B", "in which": "an atom of C moves 1.25 Å", "top, eV": 0.51}, {"from": "B", "to": "C", "in which": "an atom of C moves 0.7 Å", "top, eV": 0.52}, {"from": "C", "to": "D", "in which": "an atom of C moves 0.71 Å", "top, eV": 0.83}, {"from": "D", "to": "E", "in which": "an atom of C moves 1.6 Å", "top, eV": 4.44}, {"from": "E", "to": "F", "in which": "an atom of C moves 0.62 Å", "top, eV": 4.31}, {"from": "F", "to": "G", "in which": "an atom of Hf moves 1.78 Å", "top, eV": 5.31}, {"from": "G", "to": "H", "in which": "an atom of Hf moves 1.77 Å", "top, eV": 5.34}, {"from": "H", "to": "I", "in which": "an atom of C moves 0.62 Å", "top, eV": 4.21}, {"from": "I", "to": "J", "in which": "an atom of C moves 1.57 Å", "top, eV": 4.34}, {"from": "J", "to": "I", "in which": "an atom of C moves 1.57 Å", "top, eV": 4.34}, {"from": "I", "to": "H", "in which": "an atom of C moves 0.62 Å", "top, eV": 4.21}, {"from": "H", "to": "G", "in which": "an atom of Hf moves 1.77 Å", "top, eV": 5.34}, {"from": "G", "to": "F", "in which": "an atom of Hf moves 1.78 Å", "top, eV": 5.31}, {"from": "F", "to": "E", "in which": "an atom of C moves 0.62 Å", "top, eV": 4.31}, {"from": "E", "to": "D", "in which": "an atom of C moves 1.6 Å", "top, eV": 4.44}, {"from": "D", "to": "C", "in which": "an atom of C moves 0.71 Å", "top, eV": 0.83}, {"from": "C", "to": "B", "in which": "an atom of C moves 0.7 Å", "top, eV": 0.52}, {"from": "B", "to": "B", "in which": "an atom of C moves 2.74 Å and an atom of C moves 1.25 Å", "top, eV": 1.22}, {"from": "B", "to": "K", "in which": "an atom of C moves 1.65 Å", "top, eV": 1.75}, {"from": "K", "to": "A", "in which": "the guest moves 3.49 Å and an atom of C moves 2.37 Å", "top, eV": 3.16}]}, "run_times": ["r²SCAN relaxation of the perfect supercell, in our DFT code (128 atoms): 133 s on 16 vCPUs (AMD EPYC).", "r²SCAN single points at the full cutoff, on the fine mesh with a search for lower electronic states, and on the coarse mesh, in our DFT code, 2 runs (127 to 128 atoms): 669 to 695 s each on 32 vCPUs (AMD EPYC).", "single points in PBEsol, RPBE, optB86b-vdW, in our DFT code, 2 runs (127 to 128 atoms): 291 to 339 s each on 8 vCPUs (AMD EPYC, Intel Xeon).", "relaxations of a reference crystal or molecule in each functional, in our DFT code, 8 runs (2 to 8 atoms): 4 to 25 s each on 8 vCPUs (AMD EPYC).", "a search for forms and paths with the learned potential PET-OMat-S 1.0, which only proposes structures (127 atoms): 2,920 s on 8 vCPUs (AMD EPYC).", "a stretch of the search for the lowest path, which is many r²SCAN relaxations and elastic bands, in our DFT code, 2 runs (127 atoms): 900 to 1,784 s each on one H100.", "a search for forms and paths with the learned potential PET-MAD-S 1.6, which only proposes structures (127 atoms): 5,379 s on 8 vCPUs (AMD EPYC).", "r²SCAN single points at the full cutoff, on the fine mesh with a search for lower electronic states, and on the coarse mesh, in our DFT code, 6 runs (127 to 128 atoms): 39 to 75 s each on one H100.", "single points in PBEsol, RPBE, optB86b-vdW, in our DFT code, 2 runs (127 to 128 atoms): 11 to 54 s each on one H100.", "a search for single sites' forms with the learned potential PET-OMat-S 1.0, which only proposes structures, 2 runs (127 to 128 atoms): 80 to 692 s each on 4 vCPUs (AMD EPYC).", "r²SCAN relaxations of one site, in our DFT code, 2 runs (127 to 128 atoms): 187 to 1,408 s each on 8 vCPUs (AMD EPYC, AMD EPYC 9755)."]}